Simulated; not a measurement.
{"formula": "Ba2SrPt7B2", "space_group": "R-3m", "property": "relaxed structure and formation energy", "method": {"name": "r²SCAN", "program": "our DFT code", "known_error": "On alloys and other crystals with few anions or none in our tests, it missed measured formation enthalpies by 0.05 eV per atom and volumes by 1.5% on average. Its competing phases and elements may have used any of our builds. Put on one zero, their energies agreed within 0.13 meV per atom in nine of ten, but about one magnetic run in fifty ended in another state."}, "notes": ["A learned potential took the relaxation's first steps, and DFT finished it. No distortion of lower symmetry was looked for, except any that an order of spins or orbitals brings, so the crystal may be unstable against one.", "The values with spin–orbit coupling rest on a further run, with no atom moved. All the others leave it out. In our tests on six compounds, our DFT code and VASP differed by 0.01 eV per atom on average in the coupling's effect on the formation energy.", "The hull is built from a list of measured and predicted phases of these elements, in the same method. Most of those were relaxed by a learned potential and then loosely by DFT, which in a few left the potential's cell as it was.", "In our tests the cohesive energies of 22 transition metals missed by 0.4 eV per atom on average, and a compound carries its elements' errors in proportion.", "The states at the Fermi level are averaged over about 0.1 eV.", "A label such as Pt1 counts that element's sites, in the structure's order.", "Our list of phases has no other structure of this formula, so none was compared."], "structure": {"cell": {"a": 5.642, "c": 23.687}, "sites": [["Ba", "6c", 0, 0, 0.1432], ["Sr", "3a", 0, 0, 0], ["Pt", "3b", 0, 0, 0.5], ["Pt", "18h", 0.1645, 0.8355, 0.3958], ["B", "6c", 0, 0, 0.3302]], "relaxed_in": "r²SCAN", "before_relaxation": {"source": "a calculated one from the Open Quantum Materials Database", "space_group": "R-3m", "cell": {"a": 5.687, "c": 23.854}, "sites": [["Ba", "6c", 0, 0, 0.1432], ["Sr", "3a", 0, 0, 0], ["Pt", "3b", 0, 0, 0.5], ["Pt", "18h", 0.1645, 0.8355, 0.3956], ["B", "6c", 0, 0, 0.3302]]}}, "values": {"formation_energy_eV_per_atom": -0.817, "energy_above_hull_meV_per_atom": 0, "cohesive_energy_eV_per_atom": 5.65, "band_gap_eV": 0.0, "states_at_fermi_level_per_eV_per_atom": 0.18, "unenhanced_sommerfeld_coefficient_mJ_per_K2_per_mol_of_atoms": 0.43, "density_g_per_cm3": 13.34, "volume_Å3_per_atom": 18.14, "magnetic_order": "none", "formation_energy_with_spin_orbit_eV_per_atom": -0.78, "band_gap_with_spin_orbit_eV": 0.0, "states_at_fermi_level_with_spin_orbit_per_eV_per_atom": 0.19, "dimensions_of_bonding": 3, "is_polar": false, "nearest_neighbours_Å": {"Pt–B": 2.17, "Pt–Pt": 2.78, "Sr–Pt": 3.19, "Ba–Pt": 3.3}, "neighbours": {"Ba": "12 Pt (3 at 3.30, 6 at 3.41 and 3 at 3.45 Å), 1 Sr at 3.39 Å and 3 Ba at 3.44 Å", "Sr": "12 Pt at 3.19 Å, 6 B at 3.26 Å and 2 Ba at 3.39 Å", "Pt1": "6 Pt at 2.95 Å and 6 Ba at 3.30 Å [icosahedron]", "Pt2": "2 B at 2.17 and 2.24 Å (96° apart), 6 Pt at 2.78 to 2.96 Å, 2 Sr at 3.19 Å and 3 Ba (2 at 3.41 and 1 at 3.45 Å)", "B": "6 Pt (3 at 2.17 and 3 at 2.24 Å) and 3 Sr at 3.26 Å"}, "lowest_mixture_of_other_formulas": [{"formula": "BaPt2B", "space_group": "Ima2", "share_of_atoms": 0.364, "formation_energy_eV_per_atom": -0.746, "structure_is_by_analogy": true}, {"formula": "Sr3Pt7B2", "space_group": "R-3m", "share_of_atoms": 0.273, "formation_energy_eV_per_atom": -0.859, "structure_is_from": "OQMD"}, {"formula": "BaPt2", "space_group": "Fd-3m", "share_of_atoms": 0.182, "formation_energy_eV_per_atom": -0.863, "structure_is_from": "the Materials Project"}, {"formula": "BaSrPt8B2", "space_group": "P6/mmm", "share_of_atoms": 0.182, "formation_energy_eV_per_atom": -0.704, "structure_is_from": "OQMD"}], "energy_above_that_mixture_meV_per_atom": -27}, "notes_on_the_results": {"notes": ["The formation energy is relative to bcc Ba, fcc Sr (ferromagnetic in r²SCAN, unlike the real metal; the moments lower that metal by about 8 meV per Sr atom), fcc Pt and α-rhombohedral B.", "The relaxed crystal is itself among the listed phases, one from OQMD.", "No lower state came from starting with parallel spins."]}, "run_times": {"relaxation_and_ground_state": ["The learned potential PET-MAD, first guess at the structure, which DFT may not use (12 atoms): 9 s on 4 vCPUs (AMD EPYC).", "Our DFT code, r²SCAN single point, 5 runs (12 atoms): from 14 s (196 k-points, light settings) to 27 s (500 k-points) on 4 vCPUs (AMD EPYC), summing to 1.7 min.", "Our DFT code, r²SCAN relaxation (12 atoms, 196 k-points, 4 steps): 11 s on 16 vCPUs (AMD EPYC).", "Our DFT code, r²SCAN single point with band energies (12 atoms, 196 k-points, bands at 150 k-points): 16 s on 16 vCPUs (AMD EPYC).", "Our DFT code, r²SCAN single point with density of states (12 atoms, 108 k-points, 864-point k-mesh for the density of states): 13 s on 16 vCPUs (AMD EPYC).", "Our DFT code, r²SCAN+SOC single point with density of states (12 atoms, 108 k-points, 864-point k-mesh for the density of states): 25 s on 16 vCPUs (Intel Xeon).", "Together these used 25 vCPU-minutes."]}}